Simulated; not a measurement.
{"formula": "Mn3Pd20P6", "space_group": "Fm-3m", "property": "magnetic moments under pressure", "method": {"name": "r²SCAN, from cells of slightly less and more volume with the shape and atoms relaxed, at 0 K", "program": "dft", "known_error": "In our tests of r²SCAN on three strongly magnetic metals, the net moment's fall with pressure was within 12% of the measured one in two of them, but three times too small in YFe₂, and in 29 crystals whose d ln m/d ln V was 1 or more, another meta-GGA found no magnetic order in half, and typically differed by a factor of two in the rest."}, "notes": ["The remaining notes are on the crystal's structure and ground state.", "r²SCAN can give a metal moments that are too large, or that the real one lacks, and can choose the wrong order."], "caution": "The crystal's structure or ground state is in some doubt; see the notes after the results.", "values": {"log_moment_slope_with_log_volume": 0.14, "hydrostatic_bulk_modulus_GPa": 168}, "structure": {"cell": {"a": 11.998}, "sites": [["Mn", "4a", 0, 0, 0], ["Mn", "8c", 0.25, 0.25, 0.25], ["Pd", "32f", 0.3819, 0.3819, 0.3819], ["Pd", "48h", 0, 0.1713, 0.1713], ["P", "24e", 0.2649, 0, 0]], "relaxed_in": "r²SCAN", "starting_structure": "a calculated one from the Materials Project"}, "ground_state": {"method": "r²SCAN", "program": "dft", "energy_above_hull_meV_per_atom": 2, "magnetic_order": "ferrimagnetic", "kind_of_order_is_decided_in_this_method": false}, "notes_on_the_results": {"notes": ["With 2% less and more volume (steps of 0.02 in ln V), and the shape and atoms relaxed, in the same magnetic order, the pressure changes by +3.54 and −3.17 GPa, which is a bulk modulus of 168 GPa.", "The integral of the spin density's size, which is 0.52 μB per atom, changes by −0.28% when squeezed and by +0.27% when stretched, so d ln m/d ln V is 0.14. The net moment changes by −0.002 and +0.005 μB per formula unit.", "The remaining notes are on the crystal's structure and ground state.", "The magnetic order is undecided, since the lowest states are too close to rank with confidence."]}, "run_times": {"this_property": ["r²SCAN relaxation in a fixed cell, 3 runs (29 atoms, 6×6×6 k-mesh, spin-polarised): from 75 s (3 steps) to 1.9 min (4 steps) on 16 vCPUs (AMD EPYC), summing to 5.0 min."]}}